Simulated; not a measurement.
{"material": "amorphous Ta₀.₇Si₀.₃O₂.₃₅ on 4H-SiC", "family": "amorphous insulators on GaN and silicon carbide", "design": {"channel": "4H-SiC", "host": "Ta", "guest": "Si", "share": 0.3, "nitrogen": 0}, "what": "one periodic stack of amorphous Ta₀.₇Si₀.₃O₂.₃₅ and 4H-SiC(0001), with two interfaces", "formula": "Ta20C120H24O80Si129", "method": "Quenched from the melt with the learned potential PET-MAD, and partly relaxed in r²SCAN with the channel's inner planes held. The barriers use this stack's line-up, HSE06 edges for the channel, and dielectric-dependent PBE0 edges for the vibrating glass. The channel is two mirrored halves, whose backs are capped with hydrogen and face each other across a gap.", "check_against_measurements": {"summary": "Barriers for holes were compared with 18 photoemission values from three groups, mostly of simple oxides on GaN. A change of insulator within one group's values was 0.63 eV off, against 1.03 eV for predicting no change, but among the metal oxides alone it was hardly better than predicting no change. Barriers for electrons failed the same check (1.6 eV off, no better than no change), and oxynitrides, the interface's own dipole and the other properties are unchecked.", "properties": {"barrier for holes": {"bar": "missed, with an error in a change of 0.63 eV, where 0.5 was allowed and predicting no change gives 1.03", "least_change_taken_as_resolved": "0.65 eV"}}, "failed": {"barrier for electrons": "an error in a change of 1.63 eV, against a bar of 0.50 and 1.60 for predicting no change"}}, "known_limit": "Against 12 measured cases on GaN and SiC, ten of this method's conduction edges were within about 0.8 eV, as often high as low. MgO's was about 3 eV too low, and that of an oxide of Al and Ti 1.5 eV too high. So a change in the barrier for electrons between insulators was no better than predicting none.", "caveats": ["By our own rule, a cell is partly crystallised if its cations' strongest Bragg peak is over half a perfect crystal's. Glassy ones have 0.15 to 0.4 of it, and some lie between.", "The hybrid's gaps of these glasses can miss those of real films by about 2 eV either way. Silica's is 9.9 eV against a measured 8.9 (Afanas'ev and Stesmans, 2000), and MgO's barriers on GaN are 2.3 eV for holes and 0.1 for electrons, against a measured 1.2 and 2.8 (Supardan and colleagues, 2019)."], "quench_ps": 13.8, "partly_crystallised": false, "strongest_bragg_peak_of_the_cations": 0.332, "barriers_ev": {"electrons": 0.844, "holes": 2.211}, "r2scan_gap_at_one_k_point_ev": 2.763, "largest_force_left_ev_angstrom": 0.089, "structure_from_learned_potential": {"lattice_angstrom": [[9.228, 5.328, 0.0], [-9.228, 5.328, 0.0], [0.0, 0.0, 46.984]], "sites_fractional": [["Si", 0.0034, 0.5023, 0.5832], ["Si", 0.1647, 0.8318, 0.5829], ["Si", 0.0008, 0.0019, 0.5826], ["Si", 0.1612, 0.3335, 0.5842], ["Si", 0.3352, 0.6709, 0.5834], ["Si", 0.3362, 0.171, 0.5846], ["Si", 0.4996, 0.499, 0.5845], ["Si", 0.6711, 0.8342, 0.5835], ["Si", 0.5047, 0.0045, 0.5831], ["Si", 0.665, 0.3342, 0.5822], ["Si", 0.8319, 0.6646, 0.5821], ["Si", 0.8338, 0.1722, 0.583], ["C", 0.1685, 0.6682, 0.5693], ["C", 0.3335, 0.0011, 0.5712], ["C", 0.1676, 0.1689, 0.571], ["C", 0.3324, 0.5008, 0.5716], ["C", 0.5035, 0.8354, 0.5707], ["C", 0.4998, 0.3352, 0.5695], ["C", 0.6654, 0.6653, 0.5699], ["C", 0.8347, 0.0037, 0.5702], ["C", 0.6677, 0.1694, 0.5689], ["C", 0.8349, 0.5004, 0.5702], ["C", 0.9991, 0.8338, 0.5697], ["C", 0.9995, 0.3354, 0.5692], ["Si", 0.167, 0.6667, 0.5295], ["Si", 0.3334, 0.0005, 0.5302], ["Si", 0.1669, 0.1673, 0.5302], ["Si", 0.333, 0.5, 0.5304], ["Si", 0.5006, 0.8336, 0.53], ["Si", 0.4998, 0.3337, 0.5297], ["Si", 0.6659, 0.666, 0.5298], ["Si", 0.8335, 0.0008, 0.5298], ["Si", 0.6669, 0.1671, 0.5293], ["Si", 0.8336, 0.4998, 0.5297], ["Si", 0.9999, 0.8334, 0.5295], ["Si", 0.9999, 0.3337, 0.5295], ["C", 0.1667, 0.5, 0.5164], ["C", 0.3333, 0.8333, 0.5164], ["C", 0.1667, 1.0, 0.5164], ["C", 0.3333, 0.3333, 0.5164], ["C", 0.5, 0.6667, 0.5164], ["C", 0.5, 0.1667, 0.5164], ["C", 0.6667, 0.5, 0.5164], ["C", 0.8333, 0.8333, 0.5164], ["C", 0.6667, 1.0, 0.5164], ["C", 0.8333, 0.3333, 0.5164], ["C", 0.0, 0.6667, 0.5164], ["C", 0.0, 0.1667, 0.5164], ["Si", 0.1667, 0.5, 0.4761], ["Si", 0.3333, 0.8333, 0.4761], ["Si", 0.1667, 1.0, 0.4761], ["Si", 0.3333, 0.3333, 0.4761], ["Si", 0.5, 0.6667, 0.4761], ["Si", 0.5, 0.1667, 0.4761], ["Si", 0.6667, 0.5, 0.4761], ["Si", 0.8333, 0.8333, 0.4761], ["Si", 0.6667, 1.0, 0.4761], ["Si", 0.8333, 0.3333, 0.4761], ["Si", 0.0, 0.6667, 0.4761], ["Si", 0.0, 0.1667, 0.4761], ["C", 0.1667, 0.6667, 0.4627], ["C", 0.3333, 0.0, 0.4627], ["C", 0.1667, 0.1667, 0.4627], ["C", 0.3333, 0.5, 0.4627], ["C", 0.5, 0.8333, 0.4627], ["C", 0.5, 0.3333, 0.4627], ["C", 0.6667, 0.6667, 0.4627], ["C", 0.8333, 0.0, 0.4627], ["C", 0.6667, 0.1667, 0.4627], ["C", 0.8333, 0.5, 0.4627], ["C", 0.0, 0.8333, 0.4627], ["C", 0.0, 0.3333, 0.4627], ["Si", 0.1667, 0.6667, 0.4225], ["Si", 0.3333, 0.0, 0.4225], ["Si", 0.1667, 0.1667, 0.4225], ["Si", 0.3333, 0.5, 0.4225], ["Si", 0.5, 0.8333, 0.4225], ["Si", 0.5, 0.3333, 0.4225], ["Si", 0.6667, 0.6667, 0.4225], ["Si", 0.8333, 0.0, 0.4225], ["Si", 0.6667, 0.1667, 0.4225], ["Si", 0.8333, 0.5, 0.4225], ["Si", 0.0, 0.8333, 0.4225], ["Si", 0.0, 0.3333, 0.4225], ["C", 1.0, 0.5, 0.4092], ["C", 0.1667, 0.8333, 0.4092], ["C", 0.0, 0.0, 0.4092], ["C", 0.1667, 0.3333, 0.4092], ["C", 0.3333, 0.6667, 0.4092], ["C", 0.3333, 0.1667, 0.4092], ["C", 0.5, 0.5, 0.4092], ["C", 0.6667, 0.8333, 0.4092], ["C", 0.5, 1.0, 0.4092], ["C", 0.6667, 0.3333, 0.4092], ["C", 0.8333, 0.6667, 0.4092], ["C", 0.8333, 0.1667, 0.4092], ["Si", 1.0, 0.5, 0.3689], ["Si", 0.1667, 0.8333, 0.3689], ["Si", 0.0, 0.0, 0.3689], ["Si", 0.1667, 0.3333, 0.3689], ["Si", 0.3333, 0.6667, 0.3689], ["Si", 0.3333, 0.1667, 0.3689], ["Si", 0.5, 0.5, 0.3689], ["Si", 0.6667, 0.8333, 0.3689], ["Si", 0.5, 1.0, 0.3689], ["Si", 0.6667, 0.3333, 0.3689], ["Si", 0.8333, 0.6667, 0.3689], ["Si", 0.8333, 0.1667, 0.3689], ["C", 0.1667, 0.6667, 0.3555], ["C", 0.3333, 0.0, 0.3555], ["C", 0.1667, 0.1667, 0.3555], ["C", 0.3333, 0.5, 0.3555], ["C", 0.5, 0.8333, 0.3555], ["C", 0.5, 0.3333, 0.3555], ["C", 0.6667, 0.6667, 0.3555], ["C", 0.8333, 0.0, 0.3555], ["C", 0.6667, 0.1667, 0.3555], ["C", 0.8333, 0.5, 0.3555], ["C", 0.0, 0.8333, 0.3555], ["C", 0.0, 0.3333, 0.3555], ["H", 0.1667, 0.6667, 0.3327], ["H", 0.3333, 0.0, 0.3327], ["H", 0.1667, 0.1667, 0.3327], ["H", 0.3333, 0.5, 0.3327], ["H", 0.5, 0.8333, 0.3327], ["H", 0.5, 0.3333, 0.3327], ["H", 0.6667, 0.6667, 0.3327], ["H", 0.8333, 0.0, 0.3327], ["H", 0.6667, 0.1667, 0.3327], ["H", 0.8333, 0.5, 0.3327], ["H", 0.0, 0.8333, 0.3327], ["H", 0.0, 0.3333, 0.3327], ["Si", 0.0005, 0.5013, 0.0007], ["Si", 0.1591, 0.8309, 0.996], ["Si", 0.0039, 0.0094, 0.9997], ["Si", 0.1683, 0.3384, 0.0031], ["Si", 0.3376, 0.6716, 0.9987], ["Si", 0.3369, 0.1704, 0.9996], ["Si", 0.4973, 0.497, 0.9991], ["Si", 0.6651, 0.8351, 0.9994], ["Si", 0.5038, 0.002, 0.9996], ["Si", 0.67, 0.335, 0.0014], ["Si", 0.8338, 0.6684, 0.0005], ["Si", 0.8385, 0.1709, 0.9996], ["C", 0.1684, 0.67, 0.0116], ["C", 0.3315, 0.9985, 0.0107], ["C", 0.1711, 0.1706, 0.0142], ["C", 0.3369, 0.5058, 0.0135], ["C", 0.5005, 0.8357, 0.0138], ["C", 0.5026, 0.3347, 0.0136], ["C", 0.6648, 0.6665, 0.0121], ["C", 0.8339, 0.0023, 0.0126], ["C", 0.6696, 0.1675, 0.0133], ["C", 0.8347, 0.5027, 0.0142], ["C", 0.0005, 0.8382, 0.0124], ["C", 0.9995, 0.3354, 0.0148], ["Si", 0.1674, 0.6679, 0.0527], ["Si", 0.3323, 0.9989, 0.0525], ["Si", 0.1675, 0.1668, 0.0539], ["Si", 0.3346, 0.5019, 0.0536], ["Si", 0.4998, 0.8336, 0.0535], ["Si", 0.5003, 0.3337, 0.0537], ["Si", 0.6659, 0.6664, 0.053], ["Si", 0.8333, 0.0004, 0.0532], ["Si", 0.6673, 0.1664, 0.0536], ["Si", 0.8335, 0.5005, 0.0539], ["Si", 0.0006, 0.8345, 0.053], ["Si", 0.9993, 0.3335, 0.0542], ["C", 0.1667, 0.5, 0.0669], ["C", 0.3333, 0.8333, 0.0669], ["C", 0.1667, 1.0, 0.0669], ["C", 0.3333, 0.3333, 0.0669], ["C", 0.5, 0.6667, 0.0669], ["C", 0.5, 0.1667, 0.0669], ["C", 0.6667, 0.5, 0.0669], ["C", 0.8333, 0.8333, 0.0669], ["C", 0.6667, 1.0, 0.0669], ["C", 0.8333, 0.3333, 0.0669], ["C", 0.0, 0.6667, 0.0669], ["C", 0.0, 0.1667, 0.0669], ["Si", 0.1667, 0.5, 0.1072], ["Si", 0.3333, 0.8333, 0.1072], ["Si", 0.1667, 1.0, 0.1072], ["Si", 0.3333, 0.3333, 0.1072], ["Si", 0.5, 0.6667, 0.1072], ["Si", 0.5, 0.1667, 0.1072], ["Si", 0.6667, 0.5, 0.1072], ["Si", 0.8333, 0.8333, 0.1072], ["Si", 0.6667, 1.0, 0.1072], ["Si", 0.8333, 0.3333, 0.1072], ["Si", 0.0, 0.6667, 0.1072], ["Si", 0.0, 0.1667, 0.1072], ["C", 0.1667, 0.6667, 0.1206], ["C", 0.3333, 0.0, 0.1206], ["C", 0.1667, 0.1667, 0.1206], ["C", 0.3333, 0.5, 0.1206], ["C", 0.5, 0.8333, 0.1206], ["C", 0.5, 0.3333, 0.1206], ["C", 0.6667, 0.6667, 0.1206], ["C", 0.8333, 0.0, 0.1206], ["C", 0.6667, 0.1667, 0.1206], ["C", 0.8333, 0.5, 0.1206], ["C", 0.0, 0.8333, 0.1206], ["C", 0.0, 0.3333, 0.1206], ["Si", 0.1667, 0.6667, 0.1608], ["Si", 0.3333, 0.0, 0.1608], ["Si", 0.1667, 0.1667, 0.1608], ["Si", 0.3333, 0.5, 0.1608], ["Si", 0.5, 0.8333, 0.1608], ["Si", 0.5, 0.3333, 0.1608], ["Si", 0.6667, 0.6667, 0.1608], ["Si", 0.8333, 0.0, 0.1608], ["Si", 0.6667, 0.1667, 0.1608], ["Si", 0.8333, 0.5, 0.1608], ["Si", 0.0, 0.8333, 0.1608], ["Si", 0.0, 0.3333, 0.1608], ["C", 1.0, 0.5, 0.1741], ["C", 0.1667, 0.8333, 0.1741], ["C", 0.0, 0.0, 0.1741], ["C", 0.1667, 0.3333, 0.1741], ["C", 0.3333, 0.6667, 0.1741], ["C", 0.3333, 0.1667, 0.1741], ["C", 0.5, 0.5, 0.1741], ["C", 0.6667, 0.8333, 0.1741], ["C", 0.5, 1.0, 0.1741], ["C", 0.6667, 0.3333, 0.1741], ["C", 0.8333, 0.6667, 0.1741], ["C", 0.8333, 0.1667, 0.1741], ["Si", 1.0, 0.5, 0.2144], ["Si", 0.1667, 0.8333, 0.2144], ["Si", 0.0, 0.0, 0.2144], ["Si", 0.1667, 0.3333, 0.2144], ["Si", 0.3333, 0.6667, 0.2144], ["Si", 0.3333, 0.1667, 0.2144], ["Si", 0.5, 0.5, 0.2144], ["Si", 0.6667, 0.8333, 0.2144], ["Si", 0.5, 1.0, 0.2144], ["Si", 0.6667, 0.3333, 0.2144], ["Si", 0.8333, 0.6667, 0.2144], ["Si", 0.8333, 0.1667, 0.2144], ["C", 0.1667, 0.6667, 0.2278], ["C", 0.3333, 0.0, 0.2278], ["C", 0.1667, 0.1667, 0.2278], ["C", 0.3333, 0.5, 0.2278], ["C", 0.5, 0.8333, 0.2278], ["C", 0.5, 0.3333, 0.2278], ["C", 0.6667, 0.6667, 0.2278], ["C", 0.8333, 0.0, 0.2278], ["C", 0.6667, 0.1667, 0.2278], ["C", 0.8333, 0.5, 0.2278], ["C", 0.0, 0.8333, 0.2278], ["C", 0.0, 0.3333, 0.2278], ["H", 0.1667, 0.6667, 0.2506], ["H", 0.3333, 0.0, 0.2506], ["H", 0.1667, 0.1667, 0.2506], ["H", 0.3333, 0.5, 0.2506], ["H", 0.5, 0.8333, 0.2506], ["H", 0.5, 0.3333, 0.2506], ["H", 0.6667, 0.6667, 0.2506], ["H", 0.8333, 0.0, 0.2506], ["H", 0.6667, 0.1667, 0.2506], ["H", 0.8333, 0.5, 0.2506], ["H", 0.0, 0.8333, 0.2506], ["H", 0.0, 0.3333, 0.2506], ["O", 0.9443, 0.795, 0.7638], ["O", 0.125, 0.8127, 0.9614], ["O", 0.5157, 0.9411, 0.8205], ["Ta", 0.0865, 0.4643, 0.8839], ["Si", 0.0117, 0.8414, 0.7018], ["Si", 0.7397, 0.2803, 0.8764], ["O", 0.6488, 0.8377, 0.9652], ["Si", 0.6591, 0.9484, 0.7546], ["O", 0.1038, 0.3047, 0.8705], ["O", 0.8422, 0.7614, 0.9154], ["O", 0.116, 0.8807, 0.8993], ["Ta", 0.8533, 0.827, 0.6388], ["O", 0.369, 0.3621, 0.8587], ["O", 0.5192, 0.7928, 0.7552], ["O", 0.153, 0.2303, 0.8202], ["O", 0.8299, 0.33, 0.6604], ["O", 0.7537, 0.8461, 0.6717], ["O", 0.5119, 0.3386, 0.9187], ["O", 0.5692, 0.4564, 0.6825], ["O", 0.0154, 0.0449, 0.9654], ["Ta", 0.3737, 0.0396, 0.6975], ["O", 0.3504, 0.1869, 0.9649], ["O", 0.7888, 0.9231, 0.7668], ["O", 0.2839, 0.3164, 0.6641], ["O", 0.7051, 0.5808, 0.7395], ["O", 0.8592, 0.1923, 0.9638], ["O", 0.3994, 0.2164, 0.7148], ["O", 0.2973, 0.8433, 0.8608], ["O", 0.7332, 0.2309, 0.9092], ["O", 0.5297, 0.0257, 0.6174], ["Si", 0.9316, 0.9322, 0.7535], ["O", 0.9651, 0.1824, 0.6725], ["O", 0.6305, 0.8697, 0.9104], ["Si", 0.2363, 0.8206, 0.893], ["O", 0.8396, 0.664, 0.966], ["O", 0.0208, 0.5093, 0.618], ["Si", 0.0371, 0.9746, 0.8855], ["O", 0.7337, 0.0251, 0.7241], ["O", 0.4971, 0.489, 0.6194], ["O", 0.9908, 0.9866, 0.6181], ["O", 0.4252, 0.4883, 0.7376], ["O", 0.3578, 0.6903, 0.9634], ["O", 0.1648, 0.0913, 0.8652], ["Ta", 0.6527, 0.1825, 0.6431], ["O", 0.5208, 0.0015, 0.9644], ["Ta", 0.5378, 0.416, 0.7215], ["O", 0.1601, 0.3406, 0.9692], ["O", 0.56, 0.7643, 0.8557], ["O", 0.6609, 0.0416, 0.6686], ["O", 0.8841, 0.8903, 0.8687], ["O", 0.1522, 0.8096, 0.6176], ["O", 0.6229, 0.3264, 0.8693], ["O", 0.131, 0.3296, 0.6185], ["O", 0.1324, 0.5286, 0.6651], ["O", 0.6533, 0.317, 0.7371], ["Ta", 0.0547, 0.2302, 0.7859], ["O", 0.1778, 0.9413, 0.7096], ["O", 0.9858, 0.4926, 0.9662], ["Ta", 0.9579, 0.706, 0.9335], ["O", 0.4966, 0.1816, 0.6645], ["O", 0.4771, 0.4701, 0.9645], ["Ta", 0.0085, 0.349, 0.6468], ["O", 0.4722, 0.9965, 0.7205], ["Ta", 0.6912, 0.7605, 0.8856], ["Ta", 0.2082, 0.7083, 0.6438], ["O", 0.8748, 0.136, 0.8104], ["Si", 0.4033, 0.3268, 0.9437], ["Ta", 0.4416, 0.3416, 0.6489], ["O", 0.6971, 0.8314, 0.6177], ["O", 0.8934, 0.5221, 0.7641], ["Ta", 0.3962, 0.7533, 0.8389], ["O", 0.5318, 0.5882, 0.904], ["O", 0.7114, 0.2917, 0.803], ["Ta", 0.5027, 0.8487, 0.9408], ["O", 0.9069, 0.4123, 0.8684], ["O", 0.7134, 0.1488, 0.856], ["O", 0.3479, 0.1901, 0.6187], ["O", 0.8297, 0.6673, 0.6176], ["O", 0.2479, 0.5824, 0.8612], ["O", 0.3346, 0.6892, 0.6188], ["O", 0.9529, 0.6828, 0.7154], ["Ta", 0.5339, 0.4358, 0.8823], ["O", 0.8561, 0.5109, 0.9213], ["O", 0.6837, 0.3271, 0.9665], ["Ta", 0.6929, 0.1134, 0.8165], ["Ta", 0.7773, 0.3166, 0.7644], ["O", 0.6898, 0.5993, 0.865], ["Ta", 0.8312, 0.3444, 0.9419], ["Ta", 0.3531, 0.5983, 0.7613], ["O", 0.0194, 0.352, 0.9205], ["Ta", 0.7992, 0.0228, 0.6879], ["O", 0.0651, 0.0878, 0.7638], ["O", 0.657, 0.327, 0.6171], ["O", 0.984, 0.8261, 0.6678], ["O", 0.2303, 0.6183, 0.7411], ["O", 0.0086, 0.0634, 0.9103], ["O", 0.3528, 0.6612, 0.8039], ["Si", 0.1974, 0.2471, 0.8531], ["O", 0.9296, 0.926, 0.7175], ["O", 0.2119, 0.4034, 0.7768], ["O", 0.3048, 0.8571, 0.6686], ["O", 0.256, 0.2898, 0.9257], ["Si", 0.8734, 0.6414, 0.7464], ["O", 0.3685, 0.8697, 0.9154], ["O", 0.6569, 0.0792, 0.7722], ["Ta", 0.0614, 0.2044, 0.9392], ["O", 0.8337, 0.1935, 0.6179], ["O", 0.1192, 0.6517, 0.9024], ["O", 0.9327, 0.2794, 0.7612]]}, "structure_after_r2scan": {"lattice_angstrom": [[9.228, 5.328, 0.0], [-9.228, 5.328, 0.0], [0.0, 0.0, 46.984]], "sites_fractional": [["Si", 0.0028, 0.5009, 0.5831], ["Si", 0.1644, 0.83, 0.5828], ["Si", 0.0004, 0.9999, 0.5827], ["Si", 0.1602, 0.3315, 0.5841], ["Si", 0.3348, 0.6692, 0.5831], ["Si", 0.335, 0.1685, 0.5844], ["Si", 0.4985, 0.4969, 0.5844], ["Si", 0.6705, 0.8324, 0.5834], ["Si", 0.5043, 0.0024, 0.5829], ["Si", 0.6639, 0.3325, 0.5823], ["Si", 0.8311, 0.663, 0.582], ["Si", 0.8332, 0.1706, 0.5828], ["C", 0.168, 0.6668, 0.5693], ["C", 0.3331, 0.9994, 0.5711], ["C", 0.1667, 0.1671, 0.571], ["C", 0.3317, 0.4992, 0.5716], ["C", 0.5031, 0.8338, 0.5706], ["C", 0.499, 0.3335, 0.5695], ["C", 0.6644, 0.6635, 0.5699], ["C", 0.8344, 0.0025, 0.5703], ["C", 0.6672, 0.1682, 0.5689], ["C", 0.8341, 0.4988, 0.5703], ["C", 0.9988, 0.8323, 0.5697], ["C", 0.999, 0.3342, 0.5692], ["Si", 0.1669, 0.6664, 0.5295], ["Si", 0.3333, 0.0, 0.5302], ["Si", 0.1666, 0.1668, 0.5302], ["Si", 0.3328, 0.4996, 0.5304], ["Si", 0.5007, 0.8333, 0.53], ["Si", 0.4996, 0.3334, 0.5297], ["Si", 0.6656, 0.6655, 0.5298], ["Si", 0.8335, 0.0006, 0.5299], ["Si", 0.6668, 0.167, 0.5293], ["Si", 0.8334, 0.4995, 0.5297], ["Si", 0.9999, 0.8332, 0.5296], ["Si", 0.9997, 0.3335, 0.5295], ["C", 0.1667, 0.5, 0.5164], ["C", 0.3333, 0.8333, 0.5164], ["C", 0.1667, 1.0, 0.5164], ["C", 0.3333, 0.3333, 0.5164], ["C", 0.5, 0.6667, 0.5164], ["C", 0.5, 0.1667, 0.5164], ["C", 0.6667, 0.5, 0.5164], ["C", 0.8333, 0.8333, 0.5164], ["C", 0.6667, 1.0, 0.5164], ["C", 0.8333, 0.3333, 0.5164], ["C", 0.0, 0.6667, 0.5164], ["C", 0.0, 0.1667, 0.5164], ["Si", 0.1667, 0.5, 0.4761], ["Si", 0.3333, 0.8333, 0.4761], ["Si", 0.1667, 1.0, 0.4761], ["Si", 0.3333, 0.3333, 0.4761], ["Si", 0.5, 0.6667, 0.4761], ["Si", 0.5, 0.1667, 0.4761], ["Si", 0.6667, 0.5, 0.4761], ["Si", 0.8333, 0.8333, 0.4761], ["Si", 0.6667, 1.0, 0.4761], ["Si", 0.8333, 0.3333, 0.4761], ["Si", 0.0, 0.6667, 0.4761], ["Si", 0.0, 0.1667, 0.4761], ["C", 0.1667, 0.6667, 0.4627], ["C", 0.3333, 0.0, 0.4627], ["C", 0.1667, 0.1667, 0.4627], ["C", 0.3333, 0.5, 0.4627], ["C", 0.5, 0.8333, 0.4627], ["C", 0.5, 0.3333, 0.4627], ["C", 0.6667, 0.6667, 0.4627], ["C", 0.8333, 0.0, 0.4627], ["C", 0.6667, 0.1667, 0.4627], ["C", 0.8333, 0.5, 0.4627], ["C", 0.0, 0.8333, 0.4627], ["C", 0.0, 0.3333, 0.4627], ["Si", 0.1667, 0.6667, 0.4225], ["Si", 0.3333, 0.0, 0.4225], ["Si", 0.1667, 0.1667, 0.4225], ["Si", 0.3333, 0.5, 0.4225], ["Si", 0.5, 0.8333, 0.4225], ["Si", 0.5, 0.3333, 0.4225], ["Si", 0.6667, 0.6667, 0.4225], ["Si", 0.8333, 0.0, 0.4225], ["Si", 0.6667, 0.1667, 0.4225], ["Si", 0.8333, 0.5, 0.4225], ["Si", 0.0, 0.8333, 0.4225], ["Si", 0.0, 0.3333, 0.4225], ["C", 1.0, 0.5, 0.4092], ["C", 0.1667, 0.8333, 0.4092], ["C", 0.0, 0.0, 0.4092], ["C", 0.1667, 0.3333, 0.4092], ["C", 0.3333, 0.6667, 0.4092], ["C", 0.3333, 0.1667, 0.4092], ["C", 0.5, 0.5, 0.4092], ["C", 0.6667, 0.8333, 0.4092], ["C", 0.5, 1.0, 0.4092], ["C", 0.6667, 0.3333, 0.4092], ["C", 0.8333, 0.6667, 0.4092], ["C", 0.8333, 0.1667, 0.4092], ["Si", 1.0, 0.5, 0.3689], ["Si", 0.1667, 0.8333, 0.3689], ["Si", 0.0, 0.0, 0.3689], ["Si", 0.1667, 0.3333, 0.3689], ["Si", 0.3333, 0.6667, 0.3689], ["Si", 0.3333, 0.1667, 0.3689], ["Si", 0.5, 0.5, 0.3689], ["Si", 0.6667, 0.8333, 0.3689], ["Si", 0.5, 1.0, 0.3689], ["Si", 0.6667, 0.3333, 0.3689], ["Si", 0.8333, 0.6667, 0.3689], ["Si", 0.8333, 0.1667, 0.3689], ["C", 0.1667, 0.6667, 0.3555], ["C", 0.3333, 0.0, 0.3555], ["C", 0.1667, 0.1667, 0.3555], ["C", 0.3333, 0.5, 0.3555], ["C", 0.5, 0.8333, 0.3555], ["C", 0.5, 0.3333, 0.3555], ["C", 0.6667, 0.6667, 0.3555], ["C", 0.8333, 0.0, 0.3555], ["C", 0.6667, 0.1667, 0.3555], ["C", 0.8333, 0.5, 0.3555], ["C", 0.0, 0.8333, 0.3555], ["C", 0.0, 0.3333, 0.3555], ["H", 0.1667, 0.6667, 0.3327], ["H", 0.3333, 0.0, 0.3327], ["H", 0.1667, 0.1667, 0.3327], ["H", 0.3333, 0.5, 0.3327], ["H", 0.5, 0.8333, 0.3327], ["H", 0.5, 0.3333, 0.3327], ["H", 0.6667, 0.6667, 0.3327], ["H", 0.8333, 0.0, 0.3327], ["H", 0.6667, 0.1667, 0.3327], ["H", 0.8333, 0.5, 0.3327], ["H", 0.0, 0.8333, 0.3327], ["H", 0.0, 0.3333, 0.3327], ["Si", 0.9997, 0.4984, 0.0008], ["Si", 0.1566, 0.8281, 0.9966], ["Si", 0.0019, 0.0067, 0.9999], ["Si", 0.1664, 0.3345, 0.0025], ["Si", 0.3357, 0.6688, 0.9991], ["Si", 0.336, 0.1682, 0.9999], ["Si", 0.4964, 0.4945, 0.9993], ["Si", 0.6641, 0.8331, 0.9998], ["Si", 0.5019, 0.9997, 0.9998], ["Si", 0.6696, 0.3329, 0.0014], ["Si", 0.8305, 0.6647, 0.0016], ["Si", 0.836, 0.1679, 0.0002], ["C", 0.167, 0.6677, 0.0118], ["C", 0.3299, 0.9963, 0.0107], ["C", 0.17, 0.168, 0.0141], ["C", 0.3347, 0.5024, 0.0132], ["C", 0.4992, 0.8338, 0.0139], ["C", 0.5023, 0.3327, 0.0136], ["C", 0.6626, 0.6644, 0.0125], ["C", 0.8325, 1.0, 0.0129], ["C", 0.6675, 0.1653, 0.0135], ["C", 0.834, 0.5002, 0.0144], ["C", 0.9981, 0.8356, 0.0126], ["C", 0.9991, 0.3332, 0.0146], ["Si", 0.1671, 0.6673, 0.0528], ["Si", 0.332, 0.9984, 0.0525], ["Si", 0.1673, 0.1665, 0.0538], ["Si", 0.334, 0.5011, 0.0535], ["Si", 0.4996, 0.8333, 0.0536], ["Si", 0.5005, 0.3334, 0.0536], ["Si", 0.6652, 0.6659, 0.0532], ["Si", 0.833, 1.0, 0.0533], ["Si", 0.6669, 0.166, 0.0536], ["Si", 0.8334, 0.4997, 0.054], ["Si", 0.0002, 0.8342, 0.0531], ["Si", 0.9993, 0.3331, 0.0541], ["C", 0.1667, 0.5, 0.0669], ["C", 0.3333, 0.8333, 0.0669], ["C", 0.1667, 1.0, 0.0669], ["C", 0.3333, 0.3333, 0.0669], ["C", 0.5, 0.6667, 0.0669], ["C", 0.5, 0.1667, 0.0669], ["C", 0.6667, 0.5, 0.0669], ["C", 0.8333, 0.8333, 0.0669], ["C", 0.6667, 1.0, 0.0669], ["C", 0.8333, 0.3333, 0.0669], ["C", 0.0, 0.6667, 0.0669], ["C", 0.0, 0.1667, 0.0669], ["Si", 0.1667, 0.5, 0.1072], ["Si", 0.3333, 0.8333, 0.1072], ["Si", 0.1667, 1.0, 0.1072], ["Si", 0.3333, 0.3333, 0.1072], ["Si", 0.5, 0.6667, 0.1072], ["Si", 0.5, 0.1667, 0.1072], ["Si", 0.6667, 0.5, 0.1072], ["Si", 0.8333, 0.8333, 0.1072], ["Si", 0.6667, 1.0, 0.1072], ["Si", 0.8333, 0.3333, 0.1072], ["Si", 0.0, 0.6667, 0.1072], ["Si", 0.0, 0.1667, 0.1072], ["C", 0.1667, 0.6667, 0.1206], ["C", 0.3333, 0.0, 0.1206], ["C", 0.1667, 0.1667, 0.1206], ["C", 0.3333, 0.5, 0.1206], ["C", 0.5, 0.8333, 0.1206], ["C", 0.5, 0.3333, 0.1206], ["C", 0.6667, 0.6667, 0.1206], ["C", 0.8333, 0.0, 0.1206], ["C", 0.6667, 0.1667, 0.1206], ["C", 0.8333, 0.5, 0.1206], ["C", 0.0, 0.8333, 0.1206], ["C", 0.0, 0.3333, 0.1206], ["Si", 0.1667, 0.6667, 0.1608], ["Si", 0.3333, 0.0, 0.1608], ["Si", 0.1667, 0.1667, 0.1608], ["Si", 0.3333, 0.5, 0.1608], ["Si", 0.5, 0.8333, 0.1608], ["Si", 0.5, 0.3333, 0.1608], ["Si", 0.6667, 0.6667, 0.1608], ["Si", 0.8333, 0.0, 0.1608], ["Si", 0.6667, 0.1667, 0.1608], ["Si", 0.8333, 0.5, 0.1608], ["Si", 0.0, 0.8333, 0.1608], ["Si", 0.0, 0.3333, 0.1608], ["C", 1.0, 0.5, 0.1741], ["C", 0.1667, 0.8333, 0.1741], ["C", 0.0, 0.0, 0.1741], ["C", 0.1667, 0.3333, 0.1741], ["C", 0.3333, 0.6667, 0.1741], ["C", 0.3333, 0.1667, 0.1741], ["C", 0.5, 0.5, 0.1741], ["C", 0.6667, 0.8333, 0.1741], ["C", 0.5, 1.0, 0.1741], ["C", 0.6667, 0.3333, 0.1741], ["C", 0.8333, 0.6667, 0.1741], ["C", 0.8333, 0.1667, 0.1741], ["Si", 1.0, 0.5, 0.2144], ["Si", 0.1667, 0.8333, 0.2144], ["Si", 0.0, 0.0, 0.2144], ["Si", 0.1667, 0.3333, 0.2144], ["Si", 0.3333, 0.6667, 0.2144], ["Si", 0.3333, 0.1667, 0.2144], ["Si", 0.5, 0.5, 0.2144], ["Si", 0.6667, 0.8333, 0.2144], ["Si", 0.5, 1.0, 0.2144], ["Si", 0.6667, 0.3333, 0.2144], ["Si", 0.8333, 0.6667, 0.2144], ["Si", 0.8333, 0.1667, 0.2144], ["C", 0.1667, 0.6667, 0.2278], ["C", 0.3333, 0.0, 0.2278], ["C", 0.1667, 0.1667, 0.2278], ["C", 0.3333, 0.5, 0.2278], ["C", 0.5, 0.8333, 0.2278], ["C", 0.5, 0.3333, 0.2278], ["C", 0.6667, 0.6667, 0.2278], ["C", 0.8333, 0.0, 0.2278], ["C", 0.6667, 0.1667, 0.2278], ["C", 0.8333, 0.5, 0.2278], ["C", 0.0, 0.8333, 0.2278], ["C", 0.0, 0.3333, 0.2278], ["H", 0.1667, 0.6667, 0.2506], ["H", 0.3333, 0.0, 0.2506], ["H", 0.1667, 0.1667, 0.2506], ["H", 0.3333, 0.5, 0.2506], ["H", 0.5, 0.8333, 0.2506], ["H", 0.5, 0.3333, 0.2506], ["H", 0.6667, 0.6667, 0.2506], ["H", 0.8333, 0.0, 0.2506], ["H", 0.6667, 0.1667, 0.2506], ["H", 0.8333, 0.5, 0.2506], ["H", 0.0, 0.8333, 0.2506], ["H", 0.0, 0.3333, 0.2506], ["O", 0.9361, 0.7758, 0.7649], ["O", 0.1169, 0.8063, 0.962], ["O", 0.5114, 0.9165, 0.8196], ["Ta", 0.0853, 0.4383, 0.8817], ["Si", 0.0072, 0.8262, 0.7021], ["Si", 0.7351, 0.2586, 0.8764], ["O", 0.6475, 0.8345, 0.9654], ["Si", 0.6514, 0.9311, 0.7537], ["O", 0.1071, 0.2754, 0.8724], ["O", 0.8298, 0.7502, 0.9168], ["O", 0.1026, 0.8418, 0.8981], ["Ta", 0.8523, 0.8223, 0.6386], ["O", 0.3683, 0.3349, 0.8582], ["O", 0.5117, 0.7753, 0.7524], ["O", 0.1478, 0.2087, 0.8206], ["O", 0.8287, 0.327, 0.6601], ["O", 0.7536, 0.8429, 0.6715], ["O", 0.5187, 0.331, 0.9195], ["O", 0.5708, 0.4458, 0.6818], ["O", 0.0127, 0.0379, 0.9655], ["Ta", 0.371, 0.0274, 0.6967], ["O", 0.3508, 0.1839, 0.9651], ["O", 0.7787, 0.9028, 0.7664], ["O", 0.285, 0.3132, 0.6641], ["O", 0.7018, 0.5649, 0.7392], ["O", 0.8509, 0.1858, 0.9646], ["O", 0.3972, 0.2037, 0.7144], ["O", 0.2968, 0.8172, 0.8607], ["O", 0.7295, 0.22, 0.9099], ["O", 0.5301, 0.021, 0.6172], ["Si", 0.9234, 0.9126, 0.754], ["O", 0.9633, 0.1792, 0.6729], ["O", 0.6207, 0.853, 0.9103], ["Si", 0.2335, 0.7931, 0.8928], ["O", 0.8258, 0.6512, 0.9671], ["O", 0.021, 0.5073, 0.6181], ["Si", 0.0359, 0.9497, 0.8852], ["O", 0.7315, 0.0156, 0.7241], ["O", 0.4955, 0.4849, 0.6194], ["O", 0.9912, 0.9824, 0.6183], ["O", 0.4206, 0.4733, 0.7358], ["O", 0.3549, 0.6859, 0.9638], ["O", 0.1631, 0.0609, 0.864], ["Ta", 0.6521, 0.1778, 0.6428], ["O", 0.5175, 0.9976, 0.9645], ["Ta", 0.5355, 0.4024, 0.7206], ["O", 0.1572, 0.3303, 0.9684], ["O", 0.5482, 0.7377, 0.8559], ["O", 0.6596, 0.0385, 0.6689], ["O", 0.8788, 0.8735, 0.8698], ["O", 0.1513, 0.8067, 0.6175], ["O", 0.623, 0.3111, 0.8692], ["O", 0.1294, 0.3246, 0.6185], ["O", 0.1322, 0.5225, 0.665], ["O", 0.6504, 0.3014, 0.7371], ["Ta", 0.0509, 0.2123, 0.7863], ["O", 0.1748, 0.9289, 0.7086], ["O", 0.9868, 0.4879, 0.9661], ["Ta", 0.9464, 0.6979, 0.9356], ["O", 0.4934, 0.1728, 0.664], ["O", 0.4791, 0.4675, 0.9645], ["Ta", 0.0075, 0.3443, 0.6469], ["O", 0.467, 0.9819, 0.7198], ["Ta", 0.6834, 0.7435, 0.8865], ["Ta", 0.2054, 0.7011, 0.643], ["O", 0.8689, 0.1164, 0.8109], ["Si", 0.4091, 0.3241, 0.944], ["Ta", 0.4403, 0.3351, 0.6483], ["O", 0.6973, 0.829, 0.6177], ["O", 0.8864, 0.5044, 0.7651], ["Ta", 0.3897, 0.7278, 0.8376], ["O", 0.5241, 0.5698, 0.9038], ["O", 0.7039, 0.2708, 0.8034], ["Ta", 0.4993, 0.8431, 0.9416], ["O", 0.903, 0.3843, 0.8675], ["O", 0.699, 0.1224, 0.8564], ["O", 0.3447, 0.1836, 0.6186], ["O", 0.8285, 0.6632, 0.6175], ["O", 0.2283, 0.5463, 0.8545], ["O", 0.3347, 0.6852, 0.6186], ["O", 0.9531, 0.6692, 0.7163], ["Ta", 0.5324, 0.4178, 0.8823], ["O", 0.8665, 0.51, 0.9209], ["O", 0.6873, 0.3264, 0.9664], ["Ta", 0.6859, 0.0915, 0.8165], ["Ta", 0.771, 0.2983, 0.7648], ["O", 0.6881, 0.5842, 0.8659], ["Ta", 0.8332, 0.3366, 0.9421], ["Ta", 0.3474, 0.58, 0.7604], ["O", 0.0112, 0.3283, 0.9198], ["Ta", 0.7976, 0.0175, 0.6879], ["O", 0.0574, 0.067, 0.7646], ["O", 0.6538, 0.3233, 0.6173], ["O", 0.9759, 0.8104, 0.6682], ["O", 0.2161, 0.596, 0.7425], ["O", 0.025, 0.044, 0.9111], ["O", 0.356, 0.6416, 0.8017], ["Si", 0.1967, 0.22, 0.8532], ["O", 0.9254, 0.9081, 0.7183], ["O", 0.2114, 0.3803, 0.776], ["O", 0.3056, 0.8507, 0.6676], ["O", 0.2638, 0.2881, 0.9252], ["Si", 0.8692, 0.624, 0.7469], ["O", 0.3625, 0.8604, 0.916], ["O", 0.6492, 0.0599, 0.7722], ["Ta", 0.0684, 0.1945, 0.9381], ["O", 0.8326, 0.1908, 0.6179], ["O", 0.1391, 0.6207, 0.9008], ["O", 0.929, 0.2643, 0.7622]]}, "definitions": "The barrier for holes is the channel's valence edge less the insulator's, and that for electrons is the insulator's conduction edge less the channel's. By our own rule, the glass's valence edge passes over one filled level for every 20 anions, which in oxides usually puts it 0.2 to 0.7 eV under the highest, and with nitrogen can put it further. Its conduction edge passes over up to as many empty levels that are spread over fewer than ten atoms.", "run_times": ["r²SCAN and HSE06 on the channel's crystal (8 atoms): 8 s on 16 vCPUs (Intel Xeon).", "melt, quench and vibrations of the glass with PET-MAD, 6 runs (104 atoms): 1,249 to 1,874 s each on 4 vCPUs (AMD EPYC, Intel Xeon).", "r²SCAN relaxation of the glass in the DFT code, 6 runs (104 atoms): 142 to 403 s each on 16 vCPUs (AMD EPYC, Intel Xeon).", "levels of the glass in the DFT code, once with HSE06 and twice with dielectric-dependent PBE0, 6 runs (104 atoms): 232 to 567 s each on 16 vCPUs (AMD EPYC, Intel Xeon).", "melt and quench of the insulator on the channel with PET-MAD, 10 runs (277 atoms): 1,370 to 3,305 s each on 16 vCPUs (AMD EPYC).", "r²SCAN relaxation of the stack in the DFT code, 10 runs (373 atoms): 238 to 424 s each on 16 vCPUs (AMD EPYC, Intel Xeon)."]}